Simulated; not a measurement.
{"formula": "Zr2RuGa8", "space_group": "P4/mmm", "property": "electric field gradients and quadrupole couplings", "method": {"name": "r²SCAN", "program": "dft", "known_error": "In our tests on 74 crystals, 83 quadrupole couplings of various elements lay typically 10% from the measured ones, and within 25% four times in five, though small ones can be far off."}, "notes": ["The gradients are for atoms at rest. Vzz is the tensor's principal value of largest size. A coupling is the size of eQVzz/h, for the isotope's tabulated quadrupole moment Q (Stone, IAEA, INDC(NDS)-0833, 2021). A site's number counts its element's sites in the structure's order."], "caution": "Some of these results are doubtful; see the notes after them.", "values": {"sites": {"Zr": {"Vzz_1e21_V_per_m2": -2.3, "asymmetry": 0.0, "isotope": "91Zr", "quadrupole_coupling_size_MHz": 9.79, "highest_NQR_line_MHz": 2.94}, "Ru": {"Vzz_1e21_V_per_m2": 1.85, "asymmetry": 0.0, "isotope": "101Ru", "quadrupole_coupling_size_MHz": 20.5, "highest_NQR_line_MHz": 6.16}, "Ga1": {"Vzz_1e21_V_per_m2": 8.25, "asymmetry": 0.06, "Vzz_axis": "at right angles to c", "isotope": "69Ga", "quadrupole_coupling_size_MHz": 34.1, "highest_NQR_line_MHz": 17.1}, "Ga2": {"Vzz_1e21_V_per_m2": 6.3, "asymmetry": 0.0, "Vzz_axis": "along c", "isotope": "69Ga", "quadrupole_coupling_size_MHz": 26.0, "highest_NQR_line_MHz": 13.0}, "Ga3": {"Vzz_1e21_V_per_m2": 12.9, "asymmetry": 0.65, "Vzz_axis": "at right angles to c", "isotope": "69Ga", "quadrupole_coupling_size_MHz": 53.4, "highest_NQR_line_MHz": 28.5}}}, "structure": {"cell": {"a": 4.149, "c": 10.822}, "sites": [["Zr", "2g", 0, 0, 0.3132], ["Ru", "1a", 0, 0, 0], ["Ga", "2e", 0, 0.5, 0.5], ["Ga", "2h", 0.5, 0.5, 0.3119], ["Ga", "4i", 0, 0.5, 0.1263]], "relaxed_in": "r²SCAN", "starting_structure": "a calculated one, made by putting other elements into a structure from the Materials Project or the Crystallography Open Database and relaxing it with the learned potential PET-OMat"}, "ground_state": {"method": "r²SCAN", "program": "dft", "energy_above_hull_meV_per_atom": 31, "magnetic_order": "none"}, "notes_on_the_results": {"notes": ["By Löwdin's projections, Ga1's p orbital along the axis of Vzz holds 0.58 electrons, and the two across it 0.75 each on average; Ga2's p orbital along the axis of Vzz holds 0.62 electrons, and the two across it 0.75 each on average; Ga3's p orbital along the axis of Vzz holds 0.53 electrons, and the two across it 0.75 each on average. These counts move charge from anions to cations, so they compare only between sites with like neighbours, and to about 0.03 electron. In our tests such counts followed large changes of a gradient, but not always those of about 10%.", "At Zr and Ru, a coarser mesh of k-points may change the gradient by up to a quarter, or by 0.04 × 10²¹ V/m² where it is small."]}, "run_times": {"this_property": ["r²SCAN single point with electric field gradients (11 atoms, 968 k-points): 13 s on 16 vCPUs (AMD EPYC).", "r²SCAN single point with electric field gradients (11 atoms, 486 k-points): 23 s on 4 vCPUs (AMD EPYC).", "r²SCAN single point (11 atoms, 486 k-points): 31 s on 4 vCPUs (AMD EPYC).", "Together these used 7.1 vCPU-minutes."]}}